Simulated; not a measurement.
{"material": "amorphous Si₇₆N₂₄ at 2.488 g/cm³", "nominal_atomic_percent": {"N": 24.0, "Si": 76.0}, "how_its_cells_were_made": "Learned potentials (NEPs) cooled 6 melts of about 100 atoms (starting temperature 2900 to 3400 K) at 5 to 22 K/ps, at the stated density. Of several coolings of each, the amorphous one of lowest energy was annealed by the learned potential PET-MAD. The amorphous ones were 6 from NEP89. VASP, in r²SCAN+rVV10 without spin, then relaxed each glass's atoms at 0 K. Springs hindered gas molecules from forming while it was hot. The density is an input. So fast a quench leaves far more dangling bonds than a real film has, and the composition may really crystallise or unmix.", "cells": 6, "density": {"method": "It's an input.", "g_per_cm3": 2.49}, "pressure": {"method": "The static pressure at that density, in r²SCAN+rVV10 by our DFT code.", "known_error": "It was within 1.5 GPa of VASP's in 19 films. It depends on the quench, and isn't a prediction of a deposited film's stress.", "gpa": -1.4}, "thermal_conductivity": {"method": "Calculated by the harmonic theory of Allen and Feldman, in r²SCAN+rVV10 without spin, by our plane-wave PAW DFT code. That relaxed each cell's atoms again at its volume, to 0.003 eV/Å, and found its force constants by perturbation theory, at 500 eV and the k-point (¼, ¼, ¼). They were interpolated to 4×4×4 wavevectors, with the long-ranged forces of the Born charges. Those forces are left out in cells 1, 2, 4, 5 and 6, where the filled and empty levels at that k-point, which may be a defect's, lie within 0.5 eV, and the levels there are smeared by 0.05 eV. A mode's diffusivity sums its couplings to the others by the heat flux, and we gave that sum's delta function a Gaussian's standard deviation of 1.3 meV, which is four spacings of the lower half of the modes. The modes have Bose–Einstein statistics, and the structure is frozen at every temperature. Anharmonicity, the long free paths of sound waves, any electrons' heat and a film's interfaces are left out.", "known_error": "It failed its check, and can read far too low. For 17 films of silicon nitride, silicon and carbon at room temperature, it gave a median 0.7 of the measured value, and 0.4 to 1.0 for eight in ten. It told them apart no better than one constant does. Hydrogenated silicon came out at a third of the measured value, and a bulk diamond-like carbon at under a tenth. Three carbon films read 0.8 to 1.5 at room temperature, and 0.4 to 0.9 at 100 K.", "numerical_tests": "In tests on ten networks' cells, more k-points moved the value at 300 K by 1% or less, and the Born charges' forces by up to 3%. Twice the atoms raised silicon's by 11%. VASP's force constants, with our own sum, agreed within about 1% in one cell.", "cautions": ["Some of these results are doubtful; see the notes after them."], "at_300_k_w_per_m_k": 0.82, "its_standard_error_over_the_cells": 0.02, "by_cell_at_300_k_w_per_m_k": {"1": 0.816, "2": 0.783, "3": 0.8, "4": 0.8, "5": 0.89, "6": 0.832}, "thermal_diffusivity_at_300_k_mm2_per_s": 0.457, "by_temperature_w_per_m_k": {"100 K": 0.436, "150 K": 0.607, "200 K": 0.712, "250 K": 0.778, "300 K": 0.82, "400 K": 0.87, "500 K": 0.896, "600 K": 0.911}, "notes_on_the_results": {"cautions": ["In cell 5, halving or doubling the Gaussian changes the value at 300 K by 13%.", "In every cell, halving or doubling the Gaussian changes the value at 100 K by 13 to 22%."]}}, "minimum_thermal_conductivity": {"method": "Cahill and Pohl's formula, for comparison, with the speeds of sound from Voigt's averages of VASP's r²SCAN+rVV10 elastic constants. For those a learned potential proposed how the ions follow a strain.", "known_error": "For 17 films, the value at 300 K was a median 0.75 of the measured one, and 0.55 to 1.5 for eight in ten. It told them apart no better than one constant does.", "longitudinal_and_transverse_speeds_km_per_s": [8.24, 4.84], "at_300_k_w_per_m_k": 1.2, "at_high_temperature_w_per_m_k": 1.5}, "thermodynamics": {"method": "Our harmonic sums over the same r²SCAN+rVV10 modes of our DFT code, at constant volume.", "known_error": "They weren't checked against measurements. They leave out anharmonicity, expansion, the glass transition and the configurational entropy.", "heat_capacity_j_per_g_k": {"100 K": 0.251, "150 K": 0.417, "200 K": 0.549, "250 K": 0.648, "300 K": 0.722, "400 K": 0.819, "500 K": 0.877, "600 K": 0.912}, "vibrational_entropy_at_300_k_j_per_k_and_mole_of_atoms": 16.4, "zero_point_energy_mev_per_atom": 77.5}, "vibrations": {"method": "Our sums over the same harmonic r²SCAN+rVV10 modes and Allen–Feldman diffusivities of our DFT code, with the cells pooled. A participation ratio is 1 where all atoms share a mode's energy equally.", "known_error": "They weren't checked against measurements. In four cells of various glasses, VASP's wavenumbers agreed within about 5 cm⁻¹ (root mean square). So small a cell describes the lowest band poorly, and overstates a localised mode's participation ratio.", "columns": ["per cent of the modes", "their mean diffusivity in mm²/s", "per cent of the conductivity at 300 K", "their mean participation ratio at Γ", "per cent of the infrared intensity at Γ, by the Born charges of cell 3"], "by_wavenumber_per_cm": {"0 to 100": [2.7, 1.878, 15.5, 0.27, 0.2], "100 to 200": [18.4, 0.632, 34.1, 0.45, 0.8], "200 to 300": [14.4, 0.576, 22.6, 0.5, 1.4], "300 to 400": [17.0, 0.411, 17.1, 0.47, 3.8], "400 to 500": [19.4, 0.192, 8.0, 0.36, 6.7], "500 to 600": [9.5, 0.102, 1.7, 0.2, 3.7], "600 to 700": [2.9, 0.064, 0.3, 0.14, 1.6], "700 to 800": [4.6, 0.041, 0.2, 0.08, 12.5], "800 to 900": [6.5, 0.065, 0.4, 0.11, 48.7], "900 to 1000": [3.9, 0.05, 0.1, 0.08, 14.4], "1000 to 1100": [0.5, 0.026, 0.0, 0.05, 5.1], "1100 to 1200": [0.1, 0.0, 0.0, 0.02, 1.0]}}, "run_times": ["r²SCAN+rVV10 relaxation, perturbation theory and Allen–Feldman sums in our DFT code, 5 runs (100 atoms): 588 to 677 s each on 16 vCPUs (AMD EPYC).", "r²SCAN+rVV10 relaxation, perturbation theory with a field and Allen–Feldman sums in our DFT code (100 atoms): 710 s on 16 vCPUs (AMD EPYC)."]}